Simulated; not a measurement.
{"formula": "Ba2CaS3", "space_group": "P-3m1", "property": "Seebeck coefficient against doping and temperature", "of": {"carriers": "holes"}, "method": {"name": "Boltzmann equation at a constant relaxation time, on HSE06's bands with spin–orbit coupling, as our own script fitted them to its levels and r²SCAN's", "program": "The DFT code and BoltzTraP2 26.3.1", "known_error": "In our only tests with gaps over 1 eV in r²SCAN, on three oxides and TiCoSb, whose gaps reach 2.2 eV, it fell short of all 14 measured coefficients, typically by a third. Our checks add no k-points between the lines that a note describes, so a value can occasionally be off by several times what they show, above all where many bands cross near an edge, as in a supercell."}, "notes": ["Each mass is that of one parabolic band with as many holes and the same conductivity or Seebeck coefficient.", "The values without an axis are for grains of all orientations side by side.", "While one sign of carrier conducts, the coefficient depends on how the relaxation time changes with energy, and not on its length. The second set of values has scattering in proportion to the density of states, which in doped crystals missed measurements by more, nearly always falling short, and sometimes had the wrong sign.", "Doping only moves the Fermi level in the static crystal's bands, which is crude at 10²¹ per cm³. Phonon drag and polarons are left out, and whether the crystal can be so doped or so heated isn't calculated.", "The remaining notes are on the crystal's structure and ground state.", "The gap in r²SCAN+rVV10 is typically 20 to 30% too narrow, by our tests."], "caution": "Some of these results are doubtful; see the notes after them.", "values": {"net_doping_per_cm3": [1e+18, 1e+19, 1e+20, 1e+21], "seebeck_coefficient_microvolt_per_K": {"300 K": [511, 320, 167, 73], "600 K": [664, 467, 281, 136], "900 K": [747, 549, 355, 183]}, "seebeck_coefficient_with_scattering_by_density_of_states_microvolt_per_K": {"300 K": [401, 212, 72, 18], "600 K": [536, 340, 161, 43], "900 K": [622, 424, 233, 79]}, "seebeck_coefficient_by_axis_microvolt_per_K": {"a": {"300 K": [521, 330, 172, 76], "600 K": [670, 473, 286, 137], "900 K": [750, 552, 357, 182]}, "c": {"300 K": [495, 304, 157, 65], "600 K": [652, 456, 272, 134], "900 K": [743, 545, 352, 185]}}, "conductivity_over_relaxation_time_1e18_per_ohm_m_s": {"300 K": [0.03, 0.3, 2.7, 21], "600 K": [0.024, 0.24, 2.3, 19], "900 K": [0.019, 0.19, 1.9, 16]}, "conductivity_over_relaxation_time_by_axis_1e18_per_ohm_m_s": {"a": {"300 K": [0.028, 0.28, 2.6, 22], "600 K": [0.024, 0.23, 2.3, 19], "900 K": [0.019, 0.19, 1.9, 16]}, "c": {"300 K": [0.035, 0.34, 2.9, 20], "600 K": [0.025, 0.25, 2.3, 18], "900 K": [0.019, 0.19, 1.8, 16]}}, "fermi_level_below_the_valence_band_top_eV": {"300 K": [-0.08, -0.02, 0.06, 0.2], "600 K": [-0.24, -0.12, 0.01, 0.17], "900 K": [-0.44, -0.26, -0.08, 0.13]}, "conductivity_mass_in_electron_masses": {"300 K": [0.92, 0.94, 1.0, 1.3], "600 K": [1.2, 1.2, 1.2, 1.5], "900 K": [1.5, 1.5, 1.5, 1.7]}, "seebeck_mass_in_electron_masses": {"300 K": [1.1, 1.2, 1.5, 2.5], "600 K": [1.9, 1.9, 2.0, 2.7], "900 K": [2.4, 2.4, 2.4, 2.8]}, "highest_power_factor_over_relaxation_time_1e10_W_per_m_K2_s": {"300 K": 11, "600 K": 35, "900 K": 54}, "doping_at_that_power_factor_per_cm3": {"300 K": 9e+20, "600 K": 1e+21, "900 K": 1e+21}, "seebeck_coefficient_at_that_power_factor_microvolt_per_K": {"300 K": 76, "600 K": 136, "900 K": 183}, "with_a_coefficient_of_at_least_100_microvolt_per_K": {"highest_power_factor_over_relaxation_time_1e10_W_per_m_K2_s": {"300 K": 10}, "doping_at_that_power_factor_per_cm3": {"300 K": 4e+20}, "seebeck_coefficient_at_that_power_factor_microvolt_per_K": {"300 K": 101}}, "gap_of_these_bands_eV": 3.0}, "structure": {"cell": {"a": 4.341, "c": 10.723}, "sites": [["Ba", "2d", "1/3", "2/3", 0.3216], ["Ca", "1a", 0, 0, 0], ["S", "1b", 0, 0, 0.5], ["S", "2d", "1/3", "2/3", 0.8567]], "relaxed_in": "r²SCAN+rVV10", "starting_structure": "a calculated one from the Open Quantum Materials Database"}, "ground_state": {"method": "r²SCAN+rVV10", "program": "dft", "energy_above_hull_meV_per_atom": 46, "magnetic_order": "none"}, "notes_on_the_results": {"notes": ["The bands are r²SCAN's, corrected by a fit to HSE06's own levels at 55 k-points. Near the edges the fit misses a point that is left out of it by about 2 meV, on average.", "The bands have a gap of 3.00 eV, against a gap of 2.44 eV in r²SCAN with spin–orbit coupling.", "Within 0.3 eV of their top, the valence bands have maxima at Γ (one valley), at Γ (one valley, 0.07 eV lower) and at Γ (one valley, 0.18 eV lower).", "The sums count the calculated bands' states within 1.2 eV of the band edges, with BoltzTraP2's limit on the Fermi function's argument (fd._FD_XMAX) set to 60. For the second set, our script finds the mean squared velocity at each energy in bins of 0.005 meV, on up to eight randomly shifted k-meshes.", "BoltzTraP2 interpolated the bands from 567 k-points that symmetry leaves distinct, and misses further points near the edges by about 1 meV. The crystal's lattice planes lie up to 10.7 Å apart, so each k-point near a band edge was put on a line of 12 across the zone, at right angles to those planes. As a check, the sums were repeated with lines of half as many, and with a Fourier series that is smoother from one line to the next, each time with other random shifts. That changes the given tables of Seebeck coefficients and conductivities by 2% or less, with a coefficient's size taken as at least 86 μV/K and at most 500.", "The highest power factor is sought among the dopings of 10¹⁷ to 10²¹ per cm³ that give the coefficient the carriers' own sign, and leave the Fermi level within 0.5 eV of the gap. At 600 and 900 K it is still rising at one of those limits. At 300 K its coefficient is under 100 μV/K in size, so the carriers' own conduction of heat would leave a poor thermoelectric."]}, "run_times": {"this_property": ["r²SCAN single point, 2 runs (6 atoms): 3 s (81 k-points) and 8 s (243 k-points) on 4 vCPUs (AMD EPYC).", "r²SCAN single point with band energies, 2 runs (6 atoms, 81 k-points): 6 s (bands at 11 k-points) and 11 s (bands at 58 k-points) on 4 vCPUs (AMD EPYC).", "r²SCAN+SOC single point with band energies, 3 runs (6 atoms, 81 k-points): from 4 s (bands at 31 k-points) to 19 s (bands at 125 k-points) on 16 vCPUs, summing to 38 s.", "r²SCAN+SOC single point with band energies, 2 runs (6 atoms, 81 k-points): 13 s (bands at 7 k-points) and 14 s (bands at 15 k-points) on 4 vCPUs (Intel Xeon).", "Gaussian-process model of a hybrid's correction to the bands, 3 runs: 1 s each on 4 vCPUs, summing to 3 s.", "HSE06+SOC single point with band energies, 2 runs (6 atoms, 36 k-points, light settings): 31 s (bands at 20 k-points) and 36 s (bands at 28 k-points) on 16 vCPUs (AMD EPYC).", "r²SCAN+SOC single point with band energies, 2 runs (6 atoms, 81 k-points, bands at 175 k-points): 17 s each on 16 vCPUs (Intel Xeon).", "BoltzTraP2, band interpolation and Boltzmann transport, 3 runs (6 atoms, 9 bands): from 15 s (447 irreducible k-points) to 18 s (567 irreducible k-points) on 4 vCPUs (AMD EPYC), summing to 48 s.", "BoltzTraP2, band interpolation and search for valleys (6 atoms, 9 bands, 223 irreducible k-points): 3 s on 4 vCPUs (AMD EPYC).", "Together these used 44 vCPU-minutes."]}}